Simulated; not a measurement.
{"formula": "ScWB2", "space_group": "P2/c", "property": "Bader charges", "method": {"name": "r²SCAN, with Bader's analysis of the density", "program": "our DFT code", "known_error": "In our tests on over 100 crystals, our DFT code's and VASP's mean charges of an element differed by 0.01 e in the median, and by about 0.3 e at most, in perchlorates, where our DFT code's match a calculation with all the electrons."}, "notes": ["Sites are numbered by element in the order of the structure's list, and are given only where an element's atoms differ by 0.05 e or more.", "A Bader charge is not an oxidation state: in a salt it's usually smaller, and in an alloy it also counts how the atoms share the space.", "Our own script averages the atoms' charges, and gives any maximum of the density on a bond between two like atoms of a non-metal or metalloid to those atoms.", "Electrons between the atoms, as in an electride, count as an atom's unless the density has a maximum there.", "The values leave out spin–orbit coupling."], "values": {"mean_charges_e": {"Sc": 1.5, "W": 0.47, "B": -0.98}, "charges_of_unlike_sites_e": {"B1": -0.93, "B2": -1.03}, "mean_basin_volumes_Å3": {"Sc": 9.1, "W": 15.8, "B": 9.9}}, "structure": {"cell": {"a": 4.501, "b": 4.56, "c": 9.003, "beta": 104.38}, "sites": [["Sc", "4g", 0.1996, 0.1268, 0.1482], ["W", "4g", 0.3054, 0.3769, 0.8579], ["B", "4g", 0.1568, 0.3708, 0.5601], ["B", "4g", 0.3474, 0.1326, 0.4484]], "relaxed_in": "r²SCAN", "starting_structure": "a calculated one from the Alexandria database"}, "ground_state": {"method": "r²SCAN", "program": "our DFT code", "energy_above_hull_meV_per_atom": 103, "magnetic_order": "none"}, "run_times": {"this_property": ["Our DFT code, r²SCAN single point with Bader charges (16 atoms, 528 k-points): 21 s on 16 vCPUs (AMD EPYC)."]}}